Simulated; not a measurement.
{"formula": "Ca6Ag2P", "space_group": "P2_1/c", "property": "Bader charges", "method": {"name": "r²SCAN, with Bader's analysis of the density", "program": "our DFT code", "known_error": "In our tests on over 100 crystals, our DFT code's and VASP's mean charges of an element differed by 0.01 e in the median, and by about 0.3 e at most, in perchlorates, where our DFT code's match a calculation with all the electrons."}, "notes": ["Sites are numbered by element in the order of the structure's list, and are given only where an element's atoms differ by 0.05 e or more.", "A Bader charge is not an oxidation state: in a salt it's usually smaller, and in an alloy it also counts how the atoms share the space.", "Our own script averages the atoms' charges, and gives any maximum of the density on a bond between two like atoms of a non-metal or metalloid to those atoms.", "Electrons between the atoms, as in an electride, count as an atom's unless the density has a maximum there."], "structure": {"cell": {"a": 7.064, "b": 7.95, "c": 12.575, "beta": 124.46}, "sites": [["Ca", "4e", 0.0981, 0.1881, 0.4371], ["Ca", "4e", 0.267, 0.676, 0.4382], ["Ca", "4e", 0.3867, 0.037, 0.2498], ["Ag", "4e", 0.2051, 0.109, 0.7516], ["P", "2a", 0, 0, 0]], "relaxed_in": "r²SCAN", "starting_structure": "a calculated one from the Alexandria database"}, "values": {"mean_charges_e": {"Ca": 1.19, "Ag": -2.49, "P": -2.19}, "charges_of_unlike_sites_e": {"Ca1": 1.26, "Ca2": 1.21, "Ca3": 1.12}, "mean_basin_volumes_Å3": {"Ca": 20.9, "Ag": 62.9, "P": 40.0}}, "ground_state": {"method": "r²SCAN", "program": "our DFT code", "energy_above_hull_meV_per_atom": 69, "magnetic_order": "none"}, "run_times": {"this_property": ["Our DFT code, r²SCAN single point with Bader charges (18 atoms, 160 k-points): 32 s on 16 vCPUs (Intel Xeon)."]}}